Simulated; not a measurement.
{"formula": "NbPd4", "space_group": "I4/m", "property": "electron–phonon coupling and superconductivity", "method": {"name": "Harmonic phonons and their coupling to the electrons by linear response in r²SCAN, without spin–orbit coupling, and then the isotropic Eliashberg equations, with an assumed μ* of 0.13, the conventional value (arXiv:cond-mat/9604124), which we take at the phonons' root mean square energy", "program": "dft", "known_error": "In our tests on 39 superconductors it gave 0.3 to 5.5 times the measured transition temperature, and typically 1.3 times, on 20 its λ was typically 1.5 times the value inferred from experiment, and a few metals that hardly superconduct, or don't, got transitions of up to 12 K."}, "notes": ["The mesh of phonons stands for a supercell 12 Å wide. The electrons' smearing of 0.4 eV, with which the phonons were calculated, can hide a weak charge-density wave. For the sums over the Fermi surface, the phonons and their coupling were interpolated onto a much denser mesh.", "A transition temperature of zero means that none was found down to 0.1 K."], "caution": "Some of these results are doubtful; see the notes after them.", "values": {"electron_phonon_coupling_lambda": 0.29, "lambda_by_the_element_that_moves": {"Nb": 0.06, "Pd": 0.23}, "three_lowest_branches_share_of_lambda_percent": 29, "most_strongly_coupled_share_of_the_zone_that_gives_half_of_lambda_percent": 44, "superconducting_temperature_K": 0.0, "superconducting_temperature_at_other_mu_star_K": {"0.10": 0, "0.16": 0}, "superconducting_temperature_anisotropic_K": 0.0, "sommerfeld_coefficient_with_phonon_enhancement_mJ_per_K2_per_mol_of_formula_units": 9.4, "states_of_both_spins_at_fermi_level_per_eV_per_atom": 0.62, "plasma_energy_eV": 3.8, "root_mean_square_fermi_speed_1e6_m_per_s": 0.37, "coupling_weighted_logarithmic_mean_phonon_energy_meV": 16, "coupling_weighted_root_mean_square_phonon_energy_meV": 17, "lambda_times_mean_square_phonon_energy_meV2": 86, "phonon_energy_below_which_half_of_lambda_lies_meV": 16, "highest_phonon_energy_meV": 26}, "structure": {"cell": {"a": 6.294, "c": 3.849}, "sites": [["Nb", "2a", 0, 0, 0], ["Pd", "8h", 0.2035, 0.3999, 0]], "relaxed_in": "r²SCAN", "starting_structure": "a calculated one from the Alexandria database"}, "ground_state": {"method": "r²SCAN", "program": "dft", "energy_above_hull_meV_per_atom": 25, "magnetic_order": "none"}, "notes_on_the_results": {"notes": ["The density of states is averaged over much less than 0.1 eV, and a mean over that range differs from it.", "With an eighth of the points on the mesh for the Fermi surface, λ comes out within 1%. The full mesh's density of states is within 3% of the converged one. The phonons' own mesh wasn't refined. The phonons were calculated directly at none of the wavevectors that would double the primitive cell, so an instability there could be missed."]}, "run_times": {"this_property": ["r²SCAN single point, 2 runs (5 atoms): 5 s (108 k-points) and 21 s (1,215 k-points) on 4 vCPUs (Intel Xeon).", "r²SCAN relaxation (5 atoms, 500 k-points, 2 steps): 9 s on 4 vCPUs (Intel Xeon).", "r²SCAN DFPT electron–phonon coupling with its ground state, Boltzmann resistivity and Eliashberg equations (5 atoms, 9×9×9 k-mesh, 3×3×3 q-mesh, 22×22×22 fine k- and q-mesh): 41 min on 60 vCPUs (Intel Xeon).", "Together these used 41 vCPU-hours."]}}